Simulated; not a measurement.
{"formula": "La2SF4", "space_group": "R-3m", "property": "band gap", "method": {"name": "HSE06, without phonons or spin–orbit coupling, but for the values that name the coupling", "program": "dft"}, "notes": ["Coordinates of k are in the reciprocal axes of the conventional cell."], "values": {"band_gap_eV": 4.85, "gap_type": "direct", "valence_top_at": "zone-boundary point k = (0, 0, 1.5)", "conduction_bottom_at": "zone-boundary point k = (0, 0, 1.5)", "least_direct_gap_eV": 4.85, "band_gap_with_spin_orbit_eV": 4.81}, "structure": {"cell": {"a": 4.16, "c": 22.676}, "sites": [["La", "6c", 0, 0, 0.2455], ["S", "3a", 0, 0, 0], ["F", "6c", 0, 0, 0.1386], ["F", "6c", 0, 0, 0.429]], "relaxed_in": "r²SCAN", "starting_structure": "a calculated one, made by putting other elements into a structure from the Materials Project or the Crystallography Open Database and relaxing it with the learned potential PET-OMat"}, "ground_state": {"method": "r²SCAN", "program": "dft", "energy_above_hull_meV_per_atom": 0, "band_gap_eV": 3.9, "magnetic_order": "none"}, "notes_on_the_results": {"notes": ["The gap with spin–orbit coupling is HSE06's, less the 0.04 eV that the coupling takes from the gap in r²SCAN on this structure."], "on_the_method": {"known_error": "In our tests on crystals other than halides to which it gave 4 to 6 eV, HSE06 missed 14 measured band gaps by 0.4 eV on average, nearly always too narrow, and 28 edges of absorption by as much, either way."}}, "run_times": {"this_property": ["HSE06 single point with band energies (7 atoms, 49 k-points, bands at 3 k-points): 8 s on 16 vCPUs (AMD EPYC).", "r²SCAN+SOC single point with band energies (7 atoms, 100 k-points, with a search for the band edges over many further k-points): 7 s on 16 vCPUs (AMD EPYC).", "Together these used 4.0 vCPU-minutes.", "Of these, the runs added for a study of the band edges with spin–orbit coupling (methods run: r²SCAN+SOC) used 1.9 vCPU-minutes.", "A calculation may also rest on runs that weren't added for it."]}}